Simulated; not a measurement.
{"formula": "La2MgMoO6", "space_group": "P-1", "property": "magnetic ordering temperature, exchange couplings and magnons", "method": {"name": "r²SCAN+U (U = 2.7 eV on Mo) fit to collinear orders' energies, with a classical Monte Carlo", "program": "The DFT code and UppASD 6.0.2", "known_error": "On oxides and fluorides with a U it was mostly too low, and came within a quarter of the measured ordering temperature for 7 of 9 in our first test but only 1 of 11 in a second, where it gave 0.1 to 2 times the measured one, and it was far too high for a ferromagnetic iodide."}, "notes": ["The couplings are from the energies of collinear orders, with the relaxed crystal held. 17 runs were made, in cells of up to 40 atoms. The k-meshes have 16 to 36 points.", "The magnons are from linear spin-wave theory without anisotropy.", "The Curie–Weiss temperature is much rougher than an ordering temperature, and can have the wrong sign where couplings compete.", "A coupling's neighbours are the number of such pairs that an atom of its first site has, on average.", "With the same couplings, quantum spins S would have mean-field and Curie–Weiss temperatures (S + 1)/S times as large as these classical ones.", "With a U the couplings and magnons may still be too strong. Classical spins order too low, which can hide that in the temperature.", "The remaining notes are on the crystal's structure and ground state.", "The gap in r²SCAN+U may be too narrow, but a U on Mo or W can also open a gap in a crystal that is really a metal.", "r²SCAN+U can choose the wrong magnetic order, or give one to a crystal that really has none.", "With a U, an order of the d orbitals can distort a crystal far more than it really does."], "caution": "The crystal's structure or ground state is in some doubt; see the notes after the results.", "values": {"neel_temperature_K": 18, "mean_field_temperature_K": 25, "curie_weiss_temperature_K": -18, "model_keeps_the_order": true, "magnon_bandwidth_meV": 7.3, "fastest_magnon_speed_km_per_s": 3.7, "slowest_magnon_speed_km_per_s": 1.7, "mean_spins_with_what_they_induce_μB": {"Mo": 2.0}, "chief_couplings": [{"pair": "Mo–Mo", "distance_Å": 5.6, "neighbours": 2, "spins": "opposed", "J_meV": -1.51}, {"pair": "Mo–Mo", "distance_Å": 5.6, "neighbours": 2, "spins": "parallel", "J_meV": 0.41}, {"pair": "Mo–Mo", "distance_Å": 5.6, "neighbours": 2, "spins": "parallel", "J_meV": 0.03}, {"pair": "Mo–Mo", "distance_Å": 5.62, "neighbours": 2, "spins": "opposed", "J_meV": -0.49}, {"pair": "Mo–Mo", "distance_Å": 5.7, "neighbours": 2, "spins": "opposed", "J_meV": -0.7}, {"pair": "Mo–Mo", "distance_Å": 5.7, "neighbours": 2, "spins": "opposed", "J_meV": -0.06}, {"pair": "Mo–Mo", "distance_Å": 7.91, "neighbours": 2, "spins": "parallel", "J_meV": -0.01}]}, "structure": {"cell": {"a": 5.598, "b": 5.604, "c": 5.607, "alpha": 119.79, "beta": 118.8, "gamma": 90.17}, "sites": [["La", "2i", 0.2357, 0.7377, 0.4898], ["Mg", "1a", 0, 0, 0], ["Mo", "1e", 0.5, 0.5, 0], ["O", "2i", 0.1912, 0.3008, 0.9862], ["O", "2i", 0.1987, 0.3063, 0.4966], ["O", "2i", 0.3488, 0.8392, 0.0887]], "relaxed_in": "r²SCAN+U (U = 2.7 eV on Mo)", "starting_structure": "a calculated one from the Materials Project"}, "ground_state": {"method": "r²SCAN+U", "program": "dft", "energy_above_hull_meV_per_atom": 0, "magnetic_order": "antiferromagnetic"}, "notes_on_the_results": {"notes": ["They are fitted to E = −Σ J e·e over pairs of unit vectors, so a positive J favours parallel spins. There are 7 couplings, out to 7.9 Å, which take in those of longer bonds. The fit misses the energies by 0.01 meV per spin, where those energies span 5.5 meV per spin.", "All of one atom's couplings add up to: Mo +6.38 meV. In such a sum each counts as positive where it favours this order. In the model, parallel spins lie 5.5 meV per spin above this order, with the structure held.", "In the model this order is stable against every small turn, so no spiral, canting or other order lies lower.", "The remaining notes are on the crystal's structure and ground state.", "The crystal's relaxation began in space group R-3 with 10 atoms in the primitive cell, and didn't keep that symmetry.", "Learned potentials relaxed some other structures of this formula and put them higher, and DFT didn't calculate them, so one may still be lower."]}, "run_times": {"this_property": ["r²SCAN+U single point, 17 runs (spin-polarised): from 7 s (20 atoms, 36 k-points) to 46 s (40 atoms, 3×3×3 k-mesh) on 16 vCPUs, summing to 5.0 min.", "UppASD, classical Heisenberg Monte Carlo temperature scan with the model's ground state and spin waves (2 spins and 14 couplings per cell, supercells of some thousands of spins): 19 s on 16 vCPUs (Intel Xeon).", "Together these used 86 vCPU-minutes."]}}